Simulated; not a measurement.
{"title": "Diffusion of Al through NbC, by C vacancies", "series": ["Al in conducting carbides, on a non-metal's site", "Guests in NbC, on the C site"], "method": "Plane-wave PAW DFT in our DFT code, in a neutral periodic cell of the ideal crystal, of fixed size, at 0 K, with no zero-point energy or spin–orbit coupling. The learned potential PET-OMat-S 1.0 proposed starting structures, and gives none of the values. r²SCAN relaxed them with quicker settings: a 2×2×2 k-mesh, a smearing of 0.2 eV, coarser grids, larger cores for a host's late metals, and plane waves that fade out around 390 eV. r²SCAN's energies are single points at those structures, on a 5×5×5 mesh (interpolated from a coarser one) with that cutoff at 390 eV and a search for lower electronic and magnetic states, and are extrapolated from a smearing of 0.1 eV to none. PBEsol, RPBE and optB86b-vdW gave single points on the coarse mesh, with spin only where r²SCAN has moments and with those structures stretched to each one's own lattice, and take r²SCAN's correction for the mesh. HSE06 did likewise at r²SCAN's lattice, for r²SCAN's lowest form and highest saddle alone, though a hybrid on so coarse a mesh is unreliable in a conductor.", "search": "The potential found 7 forms and tried 47 paths between them. r²SCAN then made 9 relaxations, screened the saddles that could matter by single points, and made 4 climbing-image elastic bands, from bent starts. No saddle's vibrations were calculated. The search allows one vacancy, within 5.8 Å of the guest, and at most one host atom on a wrong site, so it leaves out clusters of vacancies. This is diffusion through the perfect lattice, while in a real film grain boundaries are often much faster.", "definitions": "The migration barrier is the highest saddle of the lowest path found on which the guest can travel without end, over the defect's lowest form. The pair has to travel as a whole, so the vacancy must also get round the guest, or leave it and come back. A binding energy is positive where the two attract. The activation energies are the highest saddle over the lone guest on its site, with and without the cost of making the vacancy, and hold at low temperature while few guests are paired. But where a vacancy costs less than the binding energy, most guests on these sites are paired in equilibrium, so the one with equilibrium vacancies counts from the pair, and equals the migration barrier. Clusters aren't allowed for. A guest that prefers another sort of site has to pay that difference too. A removed host atom goes to a reservoir at either of two limits. Each is where the host meets that pure element (body-centred cubic Nb; diamond) or, if that comes first, where the other element's vacancies cost nothing. Each method has its own limits, which are named as in r²SCAN. These are outer bounds, which ignore antisites, the host's other compounds and any that the guest would form. A relaxation volume is by how much the defect would swell a free crystal, and directions are on the conventional cell's three axes.", "known_errors": "Against measurements, the main method's activation energies with equilibrium vacancies, taken at a pure element's chemical potential or midway between the two and not at these records' narrower limits, were 51% off on average (2.25 eV, and at worst 101% too high, for Mo in MoSi₂) for 10 cases in TiC, ZrC, NbC, NiAl, MoSi₂, TiSi₂, CoSi₂ and TiN, and 9 were too high. That misses our mark for the values. The other functionals erred alike. The cell's size and the search's limits explain a part. The rest, which wasn't tested, is probably that real samples are off stoichiometry, and diffuse by clusters of defects or along boundaries. So diffusion in a real film may be many decades faster. The barrier wasn't checked apart from the other terms. In tests, a final mesh 1.6 times as dense moved 9 barriers by 0.01 eV on average (0.4% of their size, and 0.03 eV at most), and 21 vacancies' formation energies by 0.03 eV on average (1.4% of their size, and 0.13 eV at most). Cells of twice the size moved 14 barriers by 0.09 eV on average (3.0% of their size, and 0.39 eV at most), and 12 vacancies' formation energies by 0.07 eV on average (2.3% of their size, and 0.29 eV at most). VASP in our DFT code's place moved 7 barriers by 0.01 eV on average (0.3% of their size, and 0.02 eV at most), and 4 vacancies' formation energies by 0.01 eV on average (0.3% of their size, and 0.02 eV at most). The search can miss a lower path or form. Of 53 routes that a test searched again, twice as hard and with other potentials, 4 ended with a saddle or a resting form over 0.1 eV lower, and 2 with one that much higher, by up to 23% of the barrier. Binding energies are less sure in proportion. The denser mesh moved 7 of them by 0.03 eV on average (9% of their size, and 0.06 eV at most), and the larger cells moved 10 by 0.04 eV (10%, and 0.14 eV at most).", "host": {"name": "NbC", "structure": "rock salt", "space_group": "Fm-3m (225)", "r²SCAN lattice constants, Å": [4.482, 4.482, 4.482], "r²SCAN bulk modulus, GPa": 311, "supercell": "128 sites, at least 12.68 Å from their images", "formation energy, eV per atom": {"r²SCAN": -0.69, "PBEsol": -0.63, "RPBE": -0.61, "optB86b-vdW": -0.65}, "r²SCAN mean Bader charges, e": {"Nb": 1.85, "C": -1.85}}, "values": {"migration barrier, eV": {"r²SCAN": 1.97, "PBEsol": 2.12, "RPBE": 1.86, "optB86b-vdW": 2.08, "HSE06": 1.86}, "binding energy of the lowest pair, eV": {"r²SCAN": -0.08, "PBEsol": -0.09, "RPBE": -0.08, "optB86b-vdW": -0.09}, "activation energy at a fixed concentration of vacancies, eV": {"r²SCAN": 2.04, "PBEsol": 2.22, "RPBE": 1.95, "optB86b-vdW": 2.17}, "r²SCAN binding energy of a pair 5.49 Å apart, eV": -0.08, "the path's highest hop that moves the guest": {"in which": "the guest moves 2.97 Å", "its top over the lowest pair, eV": {"r²SCAN": 1.55, "PBEsol": 1.76, "RPBE": 1.58, "optB86b-vdW": 1.73}}, "directions": "That barrier is for travel in all three dimensions."}, "rates": {"about": "Each is log₁₀ of a rate in s⁻¹, as ν exp(−E/kT) with that functional's energy. ν is 14 THz, the frequency in a sine-shaped well of the limiting hop's r²SCAN height, length and mass. That leaves out the entropy and the number of equivalent hops, which can add two or more decades, and an error of 0.1 eV is 0.75 decades at 400 °C.", "one pair's passages over the highest saddle": {"100 °C": {"r²SCAN": -13.4, "PBEsol": -15.5, "RPBE": -12.0, "optB86b-vdW": -14.9}, "400 °C": {"r²SCAN": -1.6, "PBEsol": -2.7, "RPBE": -0.8, "optB86b-vdW": -2.4}, "800 °C": {"r²SCAN": 3.9, "PBEsol": 3.2, "RPBE": 4.4, "optB86b-vdW": 3.4}}}, "the lowest form, in r²SCAN": {"form": "The guest is on a site of C, 0.01 Å from its centre. Empty site: C (5.5 Å from the guest).", "guest's nearest atoms' distances, Å": {"Nb": [2.44, 2.44, 2.45, 2.45, 2.45, 2.45], "C": [3.17, 3.17, 3.17]}, "guest's Bader charge, e": 0.42, "guest's Bader volume, Å³": 11.0, "guest's moment, μB": 0.0, "relaxation volume, Å³": 11.1, "atoms around the guest (x y z from it, Å)": "Nb 0.01 -2.44 -0.01; Nb -2.44 0.01 -0.01; Nb 0.02 0.02 -2.45; Nb 0.04 0.04 2.45; Nb 2.45 0.00 0.00; Nb 0.00 2.45 0.00; C 0.01 -2.24 2.24; C -2.24 0.01 2.24; C -2.24 -2.24 -0.01; C 0.00 -2.25 -2.26; C -2.25 0.00 -2.26; C 2.26 -2.24 -0.01; C -2.24 2.26 -0.01; C 2.25 2.25 0.00; C 2.26 0.02 2.25; C 0.02 2.26 2.25; C 2.26 0.00 -2.25; C 0.00 2.26 -2.25"}, "the highest saddle, in r²SCAN": {"on a hop in which": "an atom of C moves 1.88 Å", "that atom's nearest atoms' distances, Å": {"Al": [1.94], "Nb": [2.04, 2.08, 2.13]}, "guest's nearest atoms' distances, Å": {"C": [1.94], "Nb": [2.42, 2.44, 2.45, 2.46, 2.5]}, "guest's Bader charge, e": 0.79, "guest's Bader volume, Å³": 9.5, "guest's moment, μB": 0.0, "relaxation volume, Å³": 15.9, "atoms around the guest (x y z from it, Å)": "C 1.24 0.63 1.35; Nb -0.34 -0.14 2.40; Nb 2.42 0.04 -0.32; Nb -0.15 -2.43 -0.19; Nb -0.06 2.44 -0.25; Nb -2.50 0.04 -0.16; Nb -0.12 0.02 -2.53; C 2.13 -2.20 -0.16; C -0.14 -2.23 2.11; C -2.43 0.01 2.11; C 2.21 2.35 -0.24; C 2.15 0.03 -2.44; C -2.33 2.27 -0.14; C -2.37 -2.23 -0.17; C -0.11 -2.23 -2.40; C -0.10 2.28 -2.39; C -2.35 0.02 -2.39"}, "path": {"about": "Energies here are r²SCAN's with the quicker settings, over form A, which is the lowest with the final ones. These hops can be repeated without end, and each round advances the guest by 1.58 Å along [1 0 1] on average.", "forms": {"A": {"energy, eV": 0.0, "form": "The guest is on a site of C, 0.01 Å from its centre. Empty site: C (5.5 Å from the guest)."}, "B": {"energy, eV": 0.09, "form": "The guest is on a site of C, 0.1 Å from its centre. Empty site: C (3.1 Å from the guest)."}, "C": {"energy, eV": 1.63, "form": "The guest is on a site of C, 0.07 Å from its centre. Empty or shared sites: C (3.1 Å from the guest), C (3.1 Å from the guest). An atom of C lies off the sites, 1.88 Å from the guest."}}, "hops": [{"from": "B", "to": "C", "in which": "an atom of C moves 1.88 Å", "top, eV": 1.9}, {"from": "C", "to": "B", "in which": "an atom of C moves 1.88 Å", "top, eV": 1.9}, {"from": "B", "to": "B", "in which": "the guest moves 2.97 Å", "top, eV": 1.52}]}, "notes_on_the_results": {"doubts": ["In PBEsol and RPBE, unlike r²SCAN, this ideal crystal would gain by forming vacancies or its elements at any chemical potentials, so they have no values at the limits. In PBEsol that may come only from a slight distortion of the perfect supercell."]}, "run_times": ["r²SCAN relaxation of the perfect supercell, in our DFT code (128 atoms): 99 s on 16 vCPUs (AMD EPYC).", "r²SCAN single points at the full cutoff, on the fine mesh with a search for lower electronic states, and on the coarse mesh, in our DFT code, 7 runs (127 to 128 atoms): 434 to 821 s each on 16 vCPUs (AMD EPYC, Intel Xeon).", "single points in PBEsol, RPBE, optB86b-vdW, in our DFT code, 4 runs (127 to 128 atoms): 95 to 745 s each on 8 vCPUs (AMD EPYC).", "relaxations of a reference crystal or molecule in each functional, in our DFT code, 8 runs (1 to 8 atoms): 4 to 11 s each on 8 vCPUs (AMD EPYC).", "a search for forms and paths with the learned potential PET-OMat-S 1.0, which only proposes structures (127 atoms): 891 s on 8 vCPUs (AMD EPYC).", "a stretch of the search for the lowest path, which is many r²SCAN relaxations and elastic bands, in our DFT code (127 atoms): 1,689 s on 16 vCPUs (AMD EPYC).", "single points in HSE06, in our DFT code (127 atoms): 38 s on one H200.", "a search for single sites' forms with the learned potential PET-OMat-S 1.0, which only proposes structures, 2 runs (127 to 128 atoms): 92 to 370 s each on 4 vCPUs (AMD EPYC).", "r²SCAN relaxations of one site, in our DFT code, 2 runs (127 to 128 atoms): 92 to 103 s each on 8 vCPUs (AMD EPYC)."]}